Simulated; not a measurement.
{"formula": "CdSnSbP", "space_group": "Cc", "property": "Bader charges", "method": {"name": "r²SCAN+rVV10, with Bader's analysis of the density", "program": "our DFT code", "known_error": "In our tests on over 100 crystals, our DFT code's and VASP's mean charges of an element differed by 0.01 e in the median, and by about 0.3 e at most, in perchlorates, where our DFT code's match a calculation with all the electrons."}, "notes": ["A Bader charge is not an oxidation state: in a salt it's usually smaller, and in an alloy it also counts how the atoms share the space.", "Our own script averages the atoms' charges, and gives any maximum of the density on a bond between two like atoms of a non-metal or metalloid to those atoms.", "The values leave out spin–orbit coupling.", "The remaining notes are on the crystal's structure and ground state.", "The ground state's two gaps alone don't show whether spin–orbit coupling has inverted the bands."], "caution": "The crystal's structure or ground state is in some doubt; see the notes after the results.", "values": {"mean_charges_e": {"Cd": 0.5, "Sn": 0.71, "Sb": -0.38, "P": -0.82}, "mean_basin_volumes_Å3": {"Cd": 23.9, "Sn": 26.3, "Sb": 38.4, "P": 29.1}}, "structure": {"cell": {"a": 8.801, "b": 8.81, "c": 7.432, "beta": 125.24}, "sites": [["Cd", "4a", 0, 0.1485, 0], ["Sn", "4a", 0.0355, 0.3877, 0.5012], ["Sb", "4a", 0.1457, 0.121, 0.7504], ["P", "4a", 0.1446, 0.3806, 0.251]], "relaxed_in": "r²SCAN+rVV10", "starting_structure": "a calculated one from the Open Quantum Materials Database"}, "ground_state": {"method": "r²SCAN+rVV10", "program": "our DFT code", "energy_above_hull_meV_per_atom": 20, "magnetic_order": "none"}, "notes_on_the_results": {"notes": ["The remaining notes are on the crystal's structure and ground state.", "In r²SCAN+rVV10, a gap as narrow as this crystal's is often half the real one, or less."]}, "run_times": {"this_property": ["Our DFT code, r²SCAN+rVV10 single point with Bader charges (8 atoms, 180 k-points): 37 s on 4 vCPUs (AMD EPYC)."]}}